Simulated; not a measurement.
{"formula": "Mg2MnTi2S6", "space_group": "C2/m", "property": "orbital make-up of the electronic states", "method": {"name": "r²SCAN, with Löwdin's projections of the states", "program": "our DFT code", "known_error": "In our tests on 61 crystals, our DFT code and VASP agreed within 0.05 eV on a centre and 1 point on a share nine times in ten, but another choice of orbitals often changes a share by 10 to 60% of itself, and typically moves a centre by 0.1 eV, or by 0.3 for an early metal's d and 0.7 for a metal's p."}, "notes": ["Our DFT code projects the states on free atoms' orbitals, made orthogonal by Löwdin's method, and our own script averages over energy, so counts and shares are approximate.", "A shell's centre is the mean energy of the middle 80% of its filled states, over all its element's atoms, and its marks are the means around their 10% and 90% points. Its count includes its share of the bonds, so a formally empty shell has one too.", "Energies are from the Fermi level, and states are counted down to −12 eV, or −17 for Ti 3d and S 3p. A shell may have gaps between its marks, so its centre is a mean and needn't be a level. Weight in a distant band can pull a mark far out, and the centre too.", "Densities of states are of both spins, and are converged to about 5%, except beside narrow peaks and in dips. Those at the Fermi level are averaged over about 0.1 eV, so beside a steep edge they take in its tail.", "The rest of the states lies in shells that aren't named, such as most elements' outer s, or in no orbital, as between the atoms. Most metals' empty p shells aren't projected on, so their neighbours' counts and shares take in part of that weight.", "The remaining notes are on the crystal's structure and ground state.", "Without a U, r²SCAN can turn an insulating sulfide or selenide with moments into a metal, as r²SCAN did GaV₄S₈ in our tests, though most such metals had no gap in HSE06 either.", "r²SCAN can give a metal moments that are too large, or that the real one lacks, and can choose the wrong order."], "caution": "The crystal's structure or ground state is in some doubt; see the notes after the results.", "structure": {"cell": {"a": 6.144, "b": 10.766, "c": 6.338, "beta": 108.13}, "sites": [["Mg", "4g", 0, 0.1684, 0], ["Mn", "2c", 0, 0, 0.5], ["Ti", "4h", 0, 0.3446, 0.5], ["S", "4i", 0.2551, 0, 0.2542], ["S", "8j", 0.2429, 0.1749, 0.7361]], "relaxed_in": "r²SCAN", "starting_structure": "a calculated one from the Alexandria database"}, "values": {"filled_shells": {"Mn 3d": {"electrons_per_atom": 5.3, "centre_eV": -3.4, "lower_mark_eV": -5.1, "upper_mark_eV": -1.3}, "Ti 3d": {"electrons_per_atom": 2.7, "centre_eV": -3.05, "lower_mark_eV": null, "upper_mark_eV": -0.3}, "S 3p": {"electrons_per_atom": 5.0, "centre_eV": -4.08, "lower_mark_eV": -6.0, "upper_mark_eV": -2.2}}, "states_at_the_fermi_level_per_eV_per_atom": 0.26, "mean_states_per_eV_per_atom_in_ranges_from_the_fermi_level": {"−1.5 to 0 eV": 0.24, "−0.3 to 0 eV": 0.23, "0 to 0.3 eV": 0.3, "0 to 1.5 eV": 0.5}, "shares_at_the_fermi_level_percent": {"Ti 3d": 79, "S 3p": 11, "Mn 3d": 4, "the rest": 6}, "states_at_the_fermi_level_per_eV_per_atom_of_its_element": {"Mn 3d": 0.12, "Ti 3d": 1.13, "S 3p": 0.053}}, "ground_state": {"method": "r²SCAN", "program": "our DFT code", "energy_above_hull_meV_per_atom": 78, "magnetic_order": "antiferromagnetic", "kind_of_order_is_decided_in_this_method": false}, "notes_on_the_results": {"notes": ["Part of Ti 3d lies far down, among the s bands, which pull its lower mark down to −7.9 eV, so that isn't given as a value.", "Within 1.5 eV of the Fermi level the density of states, per eV and atom and averaged over about 0.1 eV, is highest (0.75) at +0.50 eV. It stays above half of that from +0.33 to +1.13 eV. Within 1.5 eV of the Fermi level it is lowest (0.069) at the lower end of that range.", "The remaining notes are on the crystal's structure and ground state.", "The magnetic order is undecided, since the lowest states are too close to rank with confidence."]}, "run_times": {"this_property": ["Our DFT code, r²SCAN single point with density of states (22 atoms, 147 k-points, 1,014-point k-mesh for the density of states, spin-polarised): 3.0 min on 16 vCPUs (AMD EPYC)."]}}